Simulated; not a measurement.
{"formula": "RbNaS", "space_group": "P4/nmm", "property": "point defect", "of": {"defect": "Ba on Rb's site"}, "method": {"name": "r²SCAN+rVV10 supercell at one k-point, searched from several starting structures in PBEsol, corrected for its size, and set against HSE06's band edges", "program": "VASP 6.6.1, with our DFT code for the band edges and the permittivity, and pydefect 0.10.1 for the correction"}, "notes": ["Charges from +1 to −1 were calculated, in a supercell of 48 atoms whose images lie 12.0 Å apart. There, at one mean-value k-point, away from Γ, VASP relaxed ten defect structures with PBEsol, and then, with r²SCAN+rVV10, the best at each charge that the defect held. A relaxation stops, often at its first step in the second functional, once it is predicted to gain under 4 meV more in the first or 8 meV in the second, and that gain is counted. One that runs out of steps may have up to 50 meV left. The size correction (after Kumagai and Oba) uses a static permittivity of 6.9 to 7.6 by axis.", "The remaining notes are on the crystal's structure and ground state.", "The gap in r²SCAN+rVV10 is typically 20 to 30% too narrow, by our tests."], "caution": "Some of these results are doubtful; see the notes after them.", "structure": {"origin_choice": 2, "cell": {"a": 4.664, "c": 7.508}, "sites": [["Rb", "2c", 0.25, 0.25, 0.3509], ["Na", "2a", 0.75, 0.25, 0], ["S", "2c", 0.25, 0.25, 0.7943]], "relaxed_in": "r²SCAN+rVV10", "starting_structure": "a measured one from the Crystallography Open Database"}, "values": {"host_band_gap_eV": 3.46, "stable_charges": [1, 0], "further_charges_may_be_stable": true, "transition_levels": [{"charges": "+1/0", "above_valence_band_eV": 3.39, "below_conduction_band_eV": 0.08, "kind": "shallow donor"}], "formation_energy_with_fermi_level_at_valence_band_top_eV": {"+1": -2.12, "0": 1.27}, "formation_energy_with_fermi_level_in_mid_gap_eV": -0.39, "growth_for_these_energies": {"favours_the_defect": "most", "chemical_potentials_from_elements_at_0_K_eV": {"Ba": -1.01, "Rb": 0.0}, "in_equilibrium_with": ["elemental Na", "solid BaS from the Materials Project"]}}, "ground_state": {"method": "r²SCAN+rVV10", "program": "our DFT code", "energy_above_hull_meV_per_atom": 0, "magnetic_order": "none"}, "notes_on_the_results": {"notes": ["Aligned by the mean electrostatic potential, HSE06's valence-band top lies 0.41 eV below r²SCAN+rVV10's, and its conduction-band bottom 0.08 eV above r²SCAN+rVV10's, whose gap is 2.98 eV with the supercell's settings. Unless it is said below, a deep level stays put while those edges move, so its depth changes by that edge's shift.", "The level (+1/0) is shallow: no deeper state of its electron was found by a search that began in PBEsol, and a hydrogen-like model with a calculated band mass of 0.3 free-electron masses binds it by roughly 0.076 eV.", "At a charge of +1, it has 5 S at 3.20 to 3.29 Å, 4 Na at 3.53 Å and 4 Rb at 4.14 Å, where Rb had 5 S at 3.33 to 3.47 Å, 4 Na at 3.52 Å and 4 Rb at 3.99 Å.", "At a charge of −1 the extra electrons spread widely from each of the search's usual starting structures that settled in PBEsol, whose conduction band lies too low. So four distorted starting structures were relaxed again at a k-point where that band lies 0.87 eV higher. None gave a settled structure with those electrons localised in the gap. A DX centre isn't ruled out.", "With the Fermi level less than 2.12 eV above the valence-band top its energy is below zero, so it would form until it had pushed the Fermi level back.", "Only the nearest neighbours are listed, so longer bonds may be left out. HSE06 often makes so wide a gap too narrow, by a few tenths of an eV or, in the widest, by over 2 eV, so levels may lie further from one edge or both than is given, and one just inside the true gap may be missed. The edges' error also passes into the formation energies of charged states, and of those with a shallow or localised carrier.", "The remaining notes are on the crystal's structure and ground state.", "Learned potentials relaxed some other structures of this formula and put them higher, and DFT didn't calculate them, so one may still be lower."], "on_the_method": {"known_error": "Twenty donors' levels were 0.15 eV from measured ones on average, but the seven deeper than 0.1 eV were 0.4 off and the worst 1.4; formation energies were 0.5 eV off for Schottky and Frenkel pairs, nearly all in halides, and a like calculation of neutral oxygen vacancies was 0.8 eV off."}}, "run_times": {"this_property": ["Our DFT code, r²SCAN single point, 2 runs (6 atoms): 6 s (75 k-points) and 9 s (256 k-points) on 4 vCPUs (AMD EPYC).", "Our DFT code, r²SCAN single point with band energies, 3 runs (6 atoms, 75 k-points): from 4 s (bands at 5 k-points) to 10 s (bands at 63 k-points) on 4 vCPUs (AMD EPYC), summing to 22 s.", "Our DFT code, HSE06 single point (6 atoms, 32 k-points): 8 s on 16 vCPUs (Intel Xeon).", "Our DFT code, r²SCAN single point with band energies (6 atoms, 128 k-points, bands at 4 k-points): 5 s on 4 vCPUs (Intel Xeon).", "Our DFT code, r²SCAN DFPT Γ-point phonons, permittivity and Born charges with their ground state (6 atoms, 75 k-points, further k-points of its own for the field's response): 22 s on 4 vCPUs (Intel Xeon).", "pydefect, finite-size charge corrections, 9 runs: 2 to 3 s each on 4 vCPUs (AMD EPYC), summing to 23 s.", "Its runs, timed or not, include those on the perfect crystal, and any on an element, but not those behind its hull of competing phases."]}}